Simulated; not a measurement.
{"step": "HF* → F* + H*", "covered_by": "F*, 29 in the cell, or 21.2 a nm²", "face": "γ-TiAl(110)", "about": "Part of a network of reactions for the thermal atomic layer deposition of TiAl on itself. The slab was cut from the crystal at rev-vdW-DF2's lattice (a = 2.808, c = 4.064 Å), and is 8.4 Å thick, with its lowest 57% of atoms held and Al outermost. Its indices are those of the usual four-atom cell, whose a is √2 times that one. In rev-vdW-DF2 it had the lowest surface energy, by only 1 to 3%, of 8 endings of 5 low-index faces that aren't polar, each in its smallest cell, at chemical potentials midway between those of the film's equilibria with its two neighbouring solids. In rev-vdW-DF2's tests of this slab with Cl, CO and an adatom, a finer k-mesh than the energies' moved an energy of adsorption by up to 0.02 eV (1.3%), a wider cell (where the site was the same) by 0.02 eV (1.4%), and more held layers by 0.09 eV (6.0%), where the percentages are of those energies' mean size. The film is taken to be this form of the crystal, though it may grow in another, or be amorphous. The clean slab has no moment in rev-vdW-DF2, but r²SCAN+rVV10 has a magnetic state that is 5 meV an atom lower, which isn't used.", "method": "Plane-wave PAW DFT in our DFT code. rev-vdW-DF2 made the structures and vibrations, from starts that learned potentials proposed, and r²SCAN+rVV10, optB88-vdW and RPBE are single points on those structures. optB88-vdW is close kin to rev-vdW-DF2, so their agreement shows little. RPBE has no dispersion, so it binds large fragments too weakly, to the slab and to each other. A star marks what is adsorbed. Energies are electronic, with no zero-point energy unless they say so. PET-MAD ran with D3 dispersion. The slab is Al48Ti36, with its lowest 48 atoms held, in a cell of 1.37 nm² by 25 Å, with a dipole correction. Its k-mesh is 2×2 shifted for structures and 3×3 for energies, which are extrapolated from a Gaussian smearing of 0.2 eV. Each energy had a search for lower electronic states. rev-vdW-DF2's also tested for a magnet, and the other methods have spin only where it found one. In a bond or a structure the slab's atoms are marked (s) and the layer's (l), and z is from the slab's highest atom under the layer alone. Atoms count as bonded within 1.22 times the sum of their covalent radii plus 0.1 Å, and hollows of different stacking aren't told apart. Wavenumbers are with the slab held still, so by the reduced mass the stretch of a bond to one of its atoms is too low, by up to about half where that atom is much the lighter. The layer is held still too, so the stretch of a heavy atom's bond to one of its light atoms can be several times too low. The layer's copies are spectators, and whatever the equation names is added to them. Every structure has that same count, which stay whole on the slab but are arranged anew, and its energy is taken against the layer alone, as its own search arranged it, which needn't be the lowest way. What is added can squeeze the spectators into the rest of a small cell, which can cost more than on a wide face at this coverage. Only a metal atom that is added, bare or in a complex, may bond to spectators, and not if one of its ligands is their like. Any other bond to one counts as another species, and so as another step. Whether such a layer would form, or last at a process's temperature, isn't tested here. Each reactant and product is at its lowest found, in a cell of its own with the whole layer.", "the_layer_alone_in_rev-vdW-DF2": {"copies_by_their_bonds": {"F to 2 Al": 15, "F to 1 Al and 2 Ti": 8, "F to 2 Al and 1 Ti": 5, "F to 1 Al": 1}, "copies_under_a_slab_atom": 10, "it_rebuilds_the_face": "It moves atoms of the slab by up to about 1.6 Å."}, "search": "The learned potential PET-MAD began 18 scans and 40 guesses with the bonds half made, tried tops in 64 further arrangements of the spectators, and refined the lowest. DFT tried 2 of its lowest paths, and a lower one may exist. Moves between sites, of the spectators too, are taken to be faster than the step.", "known_errors": ["Against 15 barriers of small molecules on Ru, Rh, Ir and NiAl, derived from measurements (three are those of functionals that match molecular beams, one of them RPBE), the mean absolute error was 0.41 eV (46% of the mean size) in rev-vdW-DF2, 0.50 (55%) in r²SCAN+rVV10, 0.35 (39%) in optB88-vdW and 0.16 (18%) in RPBE. On average rev-vdW-DF2 put the 7 from the gas 0.56 eV (77%) too low, the 5 splittings on the surface 0.29 eV (31%) too low and the 3 recombinations 0.28 eV (22%) too high. In rev-vdW-DF2, 29 differences between them of over 0.2 eV (0.87 on average) were 58% off, and 86% had the right sign. So rev-vdW-DF2 missed our pass mark (0.2 eV and 25%, with differences under 50% off and 85% right in sign). RPBE met it. Trends between faces are barely tested. No measured case had a halogen, a precursor or a large ligand, or was on Mo or a silicide.", "That check is of clean faces. Among spectators only two values were checked, water's binding among O on Ru and CO's barrier to burning among O on Rh (with 0.44 of a layer, against the measured 0.5), and the mean absolute error was 0.18 eV (20% of the mean size) in rev-vdW-DF2, 0.33 (37%) in r²SCAN+rVV10, 0.18 (21%) in optB88-vdW and 0.27 (30%) in RPBE. These are too few for a pass.", "A lower arrangement may exist. A fragment that is no step's reactant has seldom had such a start.", "Of 161 random states and tops on covered faces, a search twice as long from another seed found one lower by over 0.1 eV for 29 (18%), by 1.12 eV at most, and only a higher one for 25. It found one for 1 of the 2 that had none.", "In 14 random cases with no spin in the narrower cells, VASP's r²SCAN+rVV10 gave the saddles' heights over their two ends within 0.008 eV of this program's on average (1.0% of their mean size), and 0.04 eV at worst."], "outcome": "The top is a saddle that was converged on DFT's forces, with a negative curvature along its mode. DFT relaxations from its two sides gave the structures before and after it. Those could stop at 0.05 eV/Å, so either may be a shelf and no true minimum.", "top_above_the_reactants_eV": {"covered": {"rev-vdW-DF2": 0.81, "r²SCAN+rVV10": 0.78, "optB88-vdW": 0.8, "RPBE": 0.72, "range": "0.09 eV, 12% of their mean size (0.03 eV without RPBE)"}}, "top_above_the_free_molecule_eV": {"covered": {"rev-vdW-DF2": 0.29, "r²SCAN+rVV10": 0.23, "optB88-vdW": 0.17, "RPBE": 0.52, "range": "0.35 eV, 116% of their mean size (0.12 eV without RPBE)", "signs": "agree"}}, "rates": {"about": "By transition-state theory, at kT/h over the highest in free energy of the top and the two sides, with no tunnelling, diffusion or count of equivalent paths. Where two fragments meet, a constant is per site, and is to be multiplied by both coverages. The adsorbate's atoms vibrate harmonically on a rigid slab, with imaginary modes and those under 50 cm⁻¹ raised to that, which understates the entropy of what is loosely bound. They leave out the layer's own vibrations and the entropy of its arrangements.", "°C": [200, 300, 400], "forward": {"rev-vdW-DF2_zero_point_change_to_the_top_eV": -0.1, "rev-vdW-DF2_prefactor_over_the_top_at_300_°C_per_s": "8.1e+11", "log10_rate_constant_per_s": {"rev-vdW-DF2": [4.3, 5.7, 6.6], "r²SCAN+rVV10": [4.7, 5.9, 6.8], "optB88-vdW": [4.4, 5.7, 6.7], "RPBE": [5.3, 6.4, 7.3], "range": [1.0, 0.7, 0.7], "range_without_RPBE": [0.4, 0.2, 0.2]}}, "from_the_gas": {"about": "Of an ideal gas that is trapped at every collision, and then either leaves or takes this step, on 15 sites a nm². It assumes a free way to where the path begins, which may be a ready hole in the layer, so the real chance may be orders of magnitude lower.", "collisions_per_site_and_s_at_10_Pa": [18000.0, 16000.0, 15000.0], "log10_chance_per_collision_if_the_way_in_is_free": {"rev-vdW-DF2": [-5.6, -5.1, -4.7], "r²SCAN+rVV10": [-5.0, -4.5, -4.2], "optB88-vdW": [-4.3, -4.0, -3.7], "RPBE": [-8.0, -7.1, -6.4], "range": [3.7, 3.1, 2.7], "range_without_RPBE": [1.3, 1.1, 1.0]}}}, "in_rev-vdW-DF2": {"apart": {"HF*": "it lies clear of the slab", "F*": "F to 2 Al", "H*": "H to 1 Al"}, "along_the_path": {"before": {"eV_against_the_top_on_the_structures_mesh": -0.55, "parting_F1–H2_Å": 1.03, "bonded": "F to 1 Al"}, "top": {"eV_against_the_top_on_the_structures_mesh": 0.0, "parting_F1–H2_Å": 1.04, "bonded": "F to 1 Al"}, "after": {"eV_against_the_top_on_the_structures_mesh": -2.41, "parting_F1–H2_Å": 2.6, "bonded": "F to 1 Al; H to 2 Al and 1 Ti"}}, "at_the_top": {"bonds_to_the_slab_Å": {"F1–Al(s)": [1.96]}, "own_bonds_Å": {"F1–H2": 1.04}, "bader_charge_e": -0.28, "bader_charges_e": {"F1": -0.74, "H2": 0.47}, "work_function_eV": {"the_layer_alone": 5.21, "with_it": 5.32}, "wavenumbers_cm-1": "307i 178 231 493 677 2096", "to_the_nearest_spectators_Å": ["H2–F(l) 2.31", "F1–F(l) 2.61", "F1–F(l) 2.61"], "structure_Å": "F1 0.00 0.00 0.35; H2 0.30 -0.70 -0.36; Al(s) -1.20 0.52 -1.11; F(l) 1.80 -2.22 -1.25; F(l) -2.08 1.57 0.16; F(l) -2.21 -0.97 -0.65"}}, "doubts": ["The barrier to getting through the layer from the gas has no estimate here, and may be what limits this step.", "Some of these results are doubtful; see the notes after them."], "notes_on_the_results": {"doubts": ["HF*, with the layer, moves an atom of the slab by about 2.11 Å, so it doesn't simply lie on the face as that was cut.", "In rev-vdW-DF2 3 of 6 starts of HF* didn't stay as they were. The lowest of those bonded to a spectator, or changed or pushed off one, 1.53 eV below the given state, which may be short-lived.", "F*, with the layer, moves an atom of the slab by about 2.03 Å, so it doesn't simply lie on the face as that was cut.", "In rev-vdW-DF2 2 of 3 starts of F* didn't stay as they were. The lowest of those moved an atom of the surface by 2.2 Å, 0.71 eV below the given state, which may be short-lived.", "H*, with the layer, moves an atom of the slab by about 2.09 Å, so it doesn't simply lie on the face as that was cut.", "In rev-vdW-DF2 1 of 5 starts of H* didn't stay as they were. The lowest of those moved an atom of the surface by 2.2 Å, 0.37 eV below the given state, which may be short-lived.", "The top, with the layer, moves an atom of the slab by about 2.02 Å, so it doesn't simply lie on the face as that was cut.", "The layer itself may not last. In rev-vdW-DF2 a structure of it in which one of the slab's atoms left its site lay 1.05 eV lower, and was set aside."]}, "run_times": ["a search for a fragment's layers with the learned potential PET-MAD (116 atoms): 7,707 s on 16 vCPUs (AMD EPYC).", "anneals by molecular dynamics, and relaxations with a learned potential, and not DFT (113 atoms): 102 s on one shared H100.", "relaxations with a learned potential, and not DFT (113 atoms): 3 s on one shared H100.", "rev-vdW-DF2 relaxation of a slab in our DFT code, 5 runs (113 atoms): 104 to 171 s each on 16 vCPUs (AMD EPYC).", "rev-vdW-DF2 single point on a slab in our DFT code, with a search for lower electronic states, 5 runs (113 to 115 atoms): 25 to 847 s each on 16 vCPUs (AMD EPYC, Intel Xeon).", "a search for a fragment's poses with the learned potential PET-MAD (86 atoms): 147 s on 16 vCPUs (AMD EPYC).", "a search for a step's saddles with the learned potential PET-MAD, 2 runs (86 to 115 atoms): 1,428 to 1,805 s each on 16 vCPUs (AMD EPYC, Intel Xeon).", "a search for a fragment's poses among spectators with the learned potential PET-MAD (115 atoms): 1,291 s on 16 vCPUs (AMD EPYC).", "rev-vdW-DF2 search for a saddle and its ends in our DFT code, with the learned potential PET-MAD choosing the steps (115 atoms): 1,057 s on 16 vCPUs (Intel Xeon).", "r²SCAN+rVV10 single point on a slab in our DFT code, with a search for lower electronic states, 3 runs (113 to 115 atoms): 188 to 449 s each on 16 vCPUs (AMD EPYC, Intel Xeon).", "optB88-vdW single point on a slab in our DFT code, with a search for lower electronic states, 3 runs (113 to 115 atoms): 78 to 87 s each on 16 vCPUs (AMD EPYC, Intel Xeon).", "RPBE single point on a slab in our DFT code, with a search for lower electronic states, 3 runs (113 to 115 atoms): 36 to 129 s each on 16 vCPUs (AMD EPYC, Intel Xeon).", "rev-vdW-DF2 force constants of an adsorbate by finite differences in our DFT code (115 atoms): 544 s on 16 vCPUs (Intel Xeon)."]}